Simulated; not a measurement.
{"subject": "Diffusion of Al in place of Si, with one Si vacancy, along the coincidence interface of C54 TiSi2(001) with Si-terminated 3C-SiC(111)", "series": ["Vacancies, alone or with a guest, diffusing along the coincidence interface of C54 TiSi2(001) with Si-terminated 3C-SiC(111), in which the moving element changes", "Diffusion of Al in place of Si, with one Si vacancy, along interfaces of TiSi2 (C54), in which the liner or cap changes"], "method": "Plane-wave PAW r²SCAN, at a cutoff of 390 eV, with no spin–orbit coupling, zero-point energy, tunnelling or entropy. The periodic cell has 119 sites and one defect, 8.2 Å from its images. Its size is fixed, as are the atoms at its second interface, 14.9 Å away through the TiSi2 and 10.3 Å on the other side. The perfect crystal's cell has 96 sites, and meshes that are about as dense. A learned potential proposed the defect's forms and the hops between them, some of several atoms at once, from 4.5 Å into the TiSi2, where heights are negative, to 1.0 Å beyond the interface. Any Si site of the SiC in that zone counted as the wire's do. The guest wasn't tried on the other sites of the SiC or inside that, where it may lie lower. An optimiser of ours then relaxed on r²SCAN's forces the forms that might be lowest, and the forms and saddles of the lowest routes, aiming at 0.03 eV/Å, on 6 k-points and with a Gaussian smearing of 0.25 eV. Those runs had no spin. It passed by those of the host's hops that the potential, corrected by the case's DFT results, put about 0.3 eV or more under their route's top. Hops in which atoms pass from site to site in a ring round the cell, or that take an antisite about half its width from the rest of the defect, were left out. Each relaxed hop was traced from end to end, in steps that move no atom by more than about 1 Å, so a short one may have no points but its ends and its top. No frequencies were calculated. Each energy is a single point on 39 k-points, with a search for lower electronic states, extrapolated from a smearing of 0.15 eV. There the program solves a few k-points and interpolates to the rest, and the search's trials take a coarser mesh. The other methods are such single points on r²SCAN's deciding structures, on 39 k-points, scaled to their own volume of TiSi2: PBEsol (390 eV, lengths × 0.996) and RPBE (390 eV, lengths × 1.0114). Lengths, charges and moments are r²SCAN's. A route is a chain of hops that carries Al on without end, at least partly along the named direction, and its migration barrier is its highest point over that defect's lowest form. A guest and its vacancy or extra atom travel together, within about half the cell's width, so routes on which they part are left out. Of the host's atoms only Si was sent from site to site, so forms and routes with antisites weren't sought, though any that turned up count. They could raise or lower the barrier. Each migration barrier counts from the lowest state in its own cell, so where the interface binds the mover it can have a higher one than the crystal and still carry more.", "known_errors": "In random cases without a gap, a second search, twice as hard and on another potential, changed the easiest direction's value by 0.03 eV on average (2% of the mean value), and by over 0.1 eV in 4 of 32, and the other direction's by 0.02 eV on average (1% of the mean value), and by over 0.1 eV in 3 of 32. In tests, mostly of metals' grain boundaries, a new search in a cell of about twice the area changed the easiest direction's value by 0.15 eV on average (8% of the mean value), and by over 0.1 eV in 7 of 12, and the other direction's by 0.13 eV on average (6% of the mean value), and by over 0.1 eV in 3 of 11. One ordered boundary or interface at 0 K isn't a real one, which is more disordered and has many routes. ", "lab_check": "This sort missed its lab check, of activation energies along wires' interfaces. Differences between liners or caps were off by 0.39 eV, or 128% of their measured size. Real liners and caps are often amorphous, and ours are crystals.", "clean_interface": {"method": "r²SCAN", "surface_cells_of_wire_and_partner": [3, 7], "angle_between_their_shortest_lattice_vectors_deg": 10.7, "wire_strain_percent": 0, "partner_principal_strains_percent": [1.6, 1.0], "wire_thickness_A": 14.9, "partner_thickness_A": 10.3, "wire_atoms_in_a_full_layer": 9, "wire_atoms_added_at_the_interface": 0, "wires_outer_layers": [{"atoms": 9, "spacing_from_the_partners_first_layer_A": 2.26}], "pairs_across_the_interface": {"Si-C": {"shortest_A": 3.11}, "Si-Si": {"shortest_A": 2.36, "within_2.66_A": {"pairs_per_nm2": 10.2, "mean_A": 2.51}}, "Ti-C": {"shortest_A": 2.49, "within_2.83_A": {"pairs_per_nm2": 3.4, "mean_A": 2.57}}, "Ti-Si": {"shortest_A": 2.61, "within_3.25_A": {"pairs_per_nm2": 15.3, "mean_A": 2.81}}}, "work_of_separation_J_m2": 2.83, "parted_face": "The faces keep the interface's own arrangement or number of atoms, so they aren't both perfect.", "work_of_adhesion_against_a_perfect_face_J_m2": 2.8, "work_of_parting_one_layer_within_the_wire_J_m2": 2.85, "found_by": "learned potentials' searches over translations and the number of the wire's formula units, with the lowest forms relaxed in r²SCAN. The orientation and termination were chosen, and the interface was kept sharp.", "antisites": "The clean interface already has Ti on a site of the crystal's Si (0.8 Å from the plane) and Si on a site of the crystal's Ti (1.4 Å from the plane). Sites here are named by their atoms in the clean cell. So a guest or vacancy in such an atom's place is really on the other sublattice, and its binding includes that antisite's removal, while the other element in its place restores the crystal's order."}, "in_the_perfect_crystal": [{"defect": "Al in place of Si, with one Si vacancy", "searched": {"PET-MAD": {"starts": 48, "forms": 20, "paths": 64}, "r²SCAN": {"forms": 20, "paths": 9, "further_tops_looked_at": 4}}, "forms": [{"form": "A", "Al": {"neighbours_A": {"Si": [2.55, 2.55, 2.73, 2.74, 2.74, 3.14, 3.15, 3.16, 3.18], "Ti": [2.61, 2.61, 2.78, 2.78, 2.83]}, "next_atom_beyond_those_A": 4.19, "Voronoi_volume_A3": 14.3, "from_the_nearest_Si_site_A": 0.01, "Bader_charge_e": 0.98}, "emptiest_Si_site_before_it_was_emptied": {"neighbours_A": {"Si": [2.52, 2.52, 2.67, 2.79, 2.79, 3.19, 3.19, 3.19, 3.19], "Ti": [2.55, 2.55, 2.74, 2.74, 2.78]}, "next_atom_beyond_those_A": 4.18, "Voronoi_volume_A3": 13.9}, "nearest_atom_to_that_site_now_A": 2.52, "Al_to_that_A": 5.33, "over_the_lowest_form_eV": {"r²SCAN": 0.0}}, {"form": "B", "Al": {"neighbours_A": {"Si": [2.58, 2.67, 2.7, 2.76, 3.0, 3.06, 3.19, 3.21], "Ti": [2.62, 2.64, 2.78, 2.8, 2.81]}, "next_atom_beyond_those_A": 4.16, "Voronoi_volume_A3": 15.9, "from_the_nearest_Si_site_A": 0.06, "Bader_charge_e": 0.74}, "emptiest_Si_site_before_it_was_emptied": {"neighbours_A": {"Si": [2.52, 2.52, 2.67, 2.79, 2.79, 3.19, 3.19, 3.19, 3.19], "Ti": [2.55, 2.55, 2.74, 2.74, 2.78]}, "next_atom_beyond_those_A": 4.18, "Voronoi_volume_A3": 13.9}, "nearest_atom_to_that_site_now_A": 2.47, "Al_to_that_A": 2.47, "over_the_lowest_form_eV": {"r²SCAN": 0.01}}, {"form": "C", "Al": {"neighbours_A": {"Si": [2.55, 2.55, 2.72, 2.73, 2.75, 3.14, 3.15, 3.17, 3.17], "Ti": [2.6, 2.6, 2.78, 2.8, 2.82]}, "next_atom_beyond_those_A": 4.22, "Voronoi_volume_A3": 14.3, "from_the_nearest_Si_site_A": 0.04, "Bader_charge_e": 0.97}, "emptiest_Si_site_before_it_was_emptied": {"neighbours_A": {"Si": [2.52, 2.52, 2.67, 2.79, 2.79, 3.19, 3.19, 3.19, 3.19], "Ti": [2.55, 2.55, 2.74, 2.74, 2.78]}, "next_atom_beyond_those_A": 4.18, "Voronoi_volume_A3": 13.9}, "nearest_atom_to_that_site_now_A": 2.52, "Al_to_that_A": 4.72, "over_the_lowest_form_eV": {"r²SCAN": 0.04}}, {"form": "D", "Al": {"neighbours_A": {"Si": [2.55, 2.56, 2.72, 2.75, 2.76, 3.14, 3.16, 3.17, 3.17], "Ti": [2.6, 2.61, 2.79, 2.8, 2.81]}, "next_atom_beyond_those_A": 4.21, "Voronoi_volume_A3": 14.3, "from_the_nearest_Si_site_A": 0.04, "Bader_charge_e": 0.94}, "emptiest_Si_site_before_it_was_emptied": {"neighbours_A": {"Si": [2.52, 2.52, 2.67, 2.79, 2.79, 3.19, 3.19, 3.19, 3.19], "Ti": [2.55, 2.55, 2.74, 2.74, 2.78]}, "next_atom_beyond_those_A": 4.18, "Voronoi_volume_A3": 13.9}, "nearest_atom_to_that_site_now_A": 2.52, "Al_to_that_A": 5.41, "over_the_lowest_form_eV": {"r²SCAN": 0.05}}, {"form": "E", "Al": {"neighbours_A": {"Si": [2.55, 2.55, 2.73, 2.76, 2.76, 3.14, 3.14, 3.17, 3.17], "Ti": [2.61, 2.61, 2.79, 2.79, 2.79]}, "next_atom_beyond_those_A": 4.21, "Voronoi_volume_A3": 14.3, "from_the_nearest_Si_site_A": 0.03, "Bader_charge_e": 0.9}, "emptiest_Si_site_before_it_was_emptied": {"neighbours_A": {"Si": [2.52, 2.52, 2.67, 2.79, 2.79, 3.19, 3.19, 3.19, 3.19], "Ti": [2.55, 2.55, 2.74, 2.74, 2.78]}, "next_atom_beyond_those_A": 4.18, "Voronoi_volume_A3": 13.9}, "nearest_atom_to_that_site_now_A": 2.52, "Al_to_that_A": 4.78, "over_the_lowest_form_eV": {"r²SCAN": 0.09}}], "main_hops": [{"hop": 1, "between_forms": ["B", "B"], "atoms_that_move_A": [["Al", 2.42]], "Al_at_the_top": {"neighbours_A": {"Ti": [2.53, 2.54], "Si": [2.63, 2.63, 2.64, 2.64]}, "next_atom_beyond_those_A": 3.27, "Voronoi_volume_A3": 17.8, "Bader_charge_e": 0.81}, "top_over_its_two_ends_eV": {"r²SCAN": [0.54, 0.54]}, "top_over_the_lowest_form_eV": {"r²SCAN": 0.55}}, {"hop": 2, "between_forms": ["E", "one that isn't listed"], "atoms_that_move_A": [["Si", 2.69]], "Si_at_the_top": {"neighbours_A": {"Si": [2.3, 2.42], "Ti": [2.51, 2.52, 2.55, 2.69]}, "next_atom_beyond_those_A": 3.19, "Voronoi_volume_A3": 16.8, "Bader_charge_e": -0.77}, "top_over_the_lowest_form_eV": {"r²SCAN": 0.73}}, {"hop": 3, "between_forms": ["C", "D"], "atoms_that_move_A": [["Si", 2.56]], "Si_at_the_top": {"neighbours_A": {"Ti": [2.44, 2.45], "Si": [2.6, 2.62, 2.68, 2.71]}, "next_atom_beyond_those_A": 3.19, "Voronoi_volume_A3": 17.5, "Bader_charge_e": -0.51}, "top_over_its_two_ends_eV": {"r²SCAN": [0.73, 0.72]}, "top_over_the_lowest_form_eV": {"r²SCAN": 0.77}}], "lowest_route_in_any_direction": {"hops_in_a_repeat": 36, "repeat_A": 4.75, "highest_hop": 3, "migration_barrier_eV": {"r²SCAN": 0.77, "PBEsol": 0.8, "RPBE": 0.71}}}], "at_the_interface": [{"defect": "Al in place of Si, with one Si vacancy", "searched": {"PET-MAD": {"starts": 164, "forms": 125, "paths": 246}, "r²SCAN": {"forms": 37, "paths": 26, "further_tops_looked_at": 8}}, "forms": [{"form": "A", "Al": {"height_A": -1.35, "neighbours_A": {"Si": [2.48, 2.52, 2.6, 2.73, 2.88, 3.02, 3.08], "Ti": [2.73, 2.76]}, "next_atom_beyond_those_A": 3.33, "Voronoi_volume_A3": 17.1, "from_the_nearest_Si_site_A": 0.21, "Bader_charge_e": 1.44}, "emptiest_Si_site_before_it_was_emptied": {"height_A": -1.18, "neighbours_A": {"Ti": [2.53, 2.62, 2.68], "Si": [2.54, 2.56, 2.58, 2.58, 2.91, 3.11, 3.12]}, "next_atom_beyond_those_A": 3.2, "Voronoi_volume_A3": 14.8}, "nearest_atom_to_that_site_now_A": 2.48, "Al_to_that_A": 2.69, "over_the_lowest_form_eV": {"r²SCAN": 0.0}}, {"form": "B", "Al": {"height_A": -1.17, "neighbours_A": {"Si": [2.5, 2.51, 2.7, 2.73], "Ti": [2.56, 2.59, 2.9], "C": [3.04]}, "next_atom_beyond_those_A": 3.31, "Voronoi_volume_A3": 17.6, "from_the_nearest_Si_site_A": 0.96, "Bader_charge_e": 1.11}, "emptiest_Si_site_before_it_was_emptied": {"height_A": -1.09, "neighbours_A": {"Si": [2.36, 2.39, 2.54, 2.86, 2.96], "Ti": [2.59, 2.59, 2.69]}, "next_atom_beyond_those_A": 3.1, "Voronoi_volume_A3": 14.8}, "nearest_atom_to_that_site_now_A": 1.43, "Al_to_that_A": 1.43, "over_the_lowest_form_eV": {"r²SCAN": 0.86}}, {"form": "C", "Al": {"height_A": -3.18, "neighbours_A": {"Si": [2.56, 2.63, 2.74, 2.77, 2.87, 2.92, 3.0, 3.15, 3.3], "Ti": [2.64, 2.71, 2.74, 2.76, 2.81]}, "next_atom_beyond_those_A": 4.01, "Voronoi_volume_A3": 14.6, "from_the_nearest_Si_site_A": 0.18, "Bader_charge_e": 0.85}, "emptiest_Si_site_before_it_was_emptied": {"height_A": -3.44, "neighbours_A": {"Si": [2.42, 2.42, 2.55, 2.58, 2.77, 2.95, 3.01], "Ti": [2.48, 2.63, 2.73, 2.9]}, "next_atom_beyond_those_A": 3.19, "Voronoi_volume_A3": 13.6}, "nearest_atom_to_that_site_now_A": 2.3, "Al_to_that_A": 4.5, "over_the_lowest_form_eV": {"r²SCAN": 1.0}}, {"form": "D", "Al": {"height_A": -3.21, "neighbours_A": {"Si": [2.51, 2.54, 2.66, 2.79, 3.06, 3.15], "Ti": [2.69, 2.7, 2.76, 2.8, 2.96]}, "next_atom_beyond_those_A": 3.4, "Voronoi_volume_A3": 16.5, "from_the_nearest_Si_site_A": 0.27, "Bader_charge_e": 0.86}, "emptiest_Si_site_before_it_was_emptied": {"height_A": -3.27, "neighbours_A": {"Si": [2.53, 2.54, 2.67, 2.73, 2.94, 2.97, 3.19, 3.23, 3.26], "Ti": [2.55, 2.68, 2.69, 2.76, 2.8]}, "next_atom_beyond_those_A": 4.11, "Voronoi_volume_A3": 14.2}, "nearest_atom_to_that_site_now_A": 2.46, "Al_to_that_A": 2.46, "over_the_lowest_form_eV": {"r²SCAN": 1.79}}, {"form": "E", "Al": {"height_A": -1.12, "neighbours_A": {"Si": [2.45, 2.51, 2.53, 2.69, 2.78, 3.04], "Ti": [2.62, 2.71, 2.92]}, "next_atom_beyond_those_A": 3.1, "Voronoi_volume_A3": 15.2, "from_the_nearest_Si_site_A": 0.31, "Bader_charge_e": 1.33}, "emptiest_Si_site_before_it_was_emptied": {"height_A": -3.35, "neighbours_A": {"Si": [2.49, 2.55, 2.67, 2.77, 2.89, 3.1, 3.14, 3.17, 3.21], "Ti": [2.51, 2.52, 2.7, 2.8, 2.8]}, "next_atom_beyond_those_A": 4.15, "Voronoi_volume_A3": 13.9}, "nearest_atom_to_that_site_now_A": 2.45, "Al_to_that_A": 3.29, "over_the_lowest_form_eV": {"r²SCAN": 2.02}}], "main_hops": [{"hop": 1, "between_forms": ["one that isn't listed", "one that isn't listed"], "atoms_that_move_A": [["Al", 2.77]], "Al_at_the_top": {"height_A": -2.87, "neighbours_A": {"Si": [2.43, 2.47, 2.8], "Ti": [2.59, 2.59, 2.61, 3.1]}, "next_atom_beyond_those_A": 3.47, "Voronoi_volume_A3": 17.8, "Bader_charge_e": 0.71}, "top_over_the_lowest_form_eV": {"r²SCAN": 2.12}}, {"hop": 2, "between_forms": ["C", "D"], "atoms_that_move_A": [["Al", 2.42], ["Si", 2.25]], "Al_at_the_top": {"height_A": -3.39, "neighbours_A": {"Si": [2.45, 2.49], "Ti": [2.62, 2.63, 2.73]}, "next_atom_beyond_those_A": 3.03, "Voronoi_volume_A3": 17.6, "Bader_charge_e": 0.85}, "top_over_its_two_ends_eV": {"r²SCAN": [1.18, 0.39]}, "top_over_the_lowest_form_eV": {"r²SCAN": 2.18}}, {"hop": 3, "between_forms": ["one that isn't listed", "one that isn't listed"], "atoms_that_move_A": [["Si", 2.55]], "Si_at_the_top": {"height_A": -3.08, "neighbours_A": {"Si": [2.36, 2.52], "Ti": [2.46, 2.57, 2.62], "Al": [2.57]}, "next_atom_beyond_those_A": 3.11, "Voronoi_volume_A3": 16.3, "Bader_charge_e": -0.84}, "top_over_the_lowest_form_eV": {"r²SCAN": 2.25}}, {"hop": 4, "between_forms": ["E", "B"], "atoms_that_move_A": [["Si", 2.54], ["Al", 1.73]], "Al_at_the_top": {"height_A": -1.12, "neighbours_A": {"Si": [2.45, 2.5, 2.6, 2.67, 2.8, 3.07], "Ti": [2.62, 2.73, 2.84]}, "next_atom_beyond_those_A": 3.11, "Voronoi_volume_A3": 15.4, "Bader_charge_e": 1.28}, "top_over_its_two_ends_eV": {"r²SCAN": [0.27, 1.42]}, "top_over_the_lowest_form_eV": {"r²SCAN": 2.28}}], "lowest_route_along_[110]": {"hops_in_a_repeat": 15, "repeat_A": {"[110]": 7.16, "the normal to [110]": 4.13}, "highest_hop": 4, "migration_barrier_eV": {"r²SCAN": 2.28, "PBEsol": 2.27, "RPBE": 2.08}}, "lowest_route_along_the_normal_to_[110]": {"hops_in_a_repeat": 22, "repeat_A": {"[110]": 0.04, "the normal to [110]": 8.26}, "highest_hop": 2, "migration_barrier_eV": {"r²SCAN": 2.18, "PBEsol": 2.1, "RPBE": 1.95}}}], "result": {"in the perfect crystal": {"migration_barrier_eV": {"r²SCAN": 0.77, "PBEsol": 0.8, "RPBE": 0.71}}, "along [110]": {"migration_barrier_eV": {"r²SCAN": 2.28, "PBEsol": 2.27, "RPBE": 2.08}}, "along the normal to [110]": {"migration_barrier_eV": {"r²SCAN": 2.18, "PBEsol": 2.1, "RPBE": 1.95}}, "segregation_energy_eV_negative_if_bound": {"r²SCAN": -2.79, "PBEsol": -2.7, "RPBE": -2.53}, "easiest_top_over_the_lowest_state_in_the_perfect_crystal_eV": {"r²SCAN": -0.61, "PBEsol": -0.59, "RPBE": -0.58}, "easiest_direction_less_the_perfect_crystal_eV": {"r²SCAN": 1.41, "PBEsol": 1.3, "RPBE": 1.23}, "agreement": "The methods agree on the sign. In r²SCAN, PBEsol and RPBE the migration barrier is higher along the interface. They span 0.18 eV, or 13% of the largest.", "with_the_segregation_energy_counted": {"about": "That difference plus the segregation energy is the change in the activation energy of the flux that this defect carries, while it's dilute and in equilibrium with the perfect crystal. A strongly bound one soon fills its sites, and then gains less. Another defect may carry more.", "easiest_direction_less_the_perfect_crystal_eV": {"r²SCAN": -1.37, "PBEsol": -1.39, "RPBE": -1.29}, "agreement": "The methods agree on the sign. In r²SCAN, PBEsol and RPBE that flux has a lower activation energy along the interface. They span 0.10 eV, or 7% of the largest."}, "log10_rates": {"about": "The common logarithm of (kT/h) exp(−E/kT), per second, with that migration barrier as E. The prefactor is assumed, and entropies and correlation are left out, so it may be off by a few powers of ten. It's for a defect that is already there.", "at_100_C": {"easiest direction": {"r²SCAN": -16.6, "PBEsol": -15.5, "RPBE": -13.4, "spread": 3.2}, "perfect crystal": {"r²SCAN": 2.5, "PBEsol": 2.1, "RPBE": 3.3, "spread": 1.2}}, "at_400_C": {"easiest direction": {"r²SCAN": -3.2, "PBEsol": -2.6, "RPBE": -1.5, "spread": 1.7}, "perfect crystal": {"r²SCAN": 7.4, "PBEsol": 7.2, "RPBE": 7.8, "spread": 0.6}}}}, "structures": {"of": "Al in place of Si, with one Si vacancy, at the interface, relaxed in r²SCAN", "cell_A": [[7.1153, 4.1324, 0.0], [-7.1577, 4.1324, 0.0], [-0.29, -1.2874, 25.1803]], "interface_at_z_A": 12.59, "symbols": "Ti Ti Ti C C C C C C C Si Si Si Si Si Si Si Si Si Si Si Si Si Ti Ti Ti Ti Ti Ti Ti Ti Ti Ti Ti Ti Ti Ti Ti Ti Ti C C C C C C C C C C C C C C C C C C C C C Ti Si Si Si Si Si Si Si Si Si Si Si Si Si Si Si Si Si Si Si Si Si Si Si Si Si Si Si Si Si Si Si Si Si Si Si Si Si Si Si Si Si Si Si Si Si Si Si Si Si Si Si Si Si Si Si Al", "lowest_form_A": [[0.91, 5.34, 23.76], [-1.34, 1.06, 23.67], [3.35, 1.14, 23.97], [0.28, 1.77, 21.86], [3.36, 1.15, 21.79], [2.33, 4.12, 21.94], [-0.73, 4.65, 21.86], [5.43, 3.49, 21.93], [-2.76, 2.28, 21.94], [-5.85, 2.92, 21.94], [0.93, 2.02, 23.76], [2.78, 3.62, 23.83], [5.71, 2.69, 23.83], [1.05, -0.41, 23.82], [-3.17, 2.8, 23.84], [-1.38, 4.42, 23.72], [-0.02, -0.04, 21.26], [-4.13, 3.52, 21.3], [2.01, 2.32, 21.26], [-1.06, 2.91, 21.24], [-2.12, 5.86, 21.26], [4.02, 4.67, 21.3], [0.96, 5.28, 21.22], [0.08, 4.51, 0.62], [4.77, 4.52, 0.74], [-4.59, 4.48, 0.74], [2.49, 4.54, 2.92], [0.14, 0.38, 2.92], [-2.26, 4.48, 2.91], [1.32, 2.45, 5.03], [-1.06, 6.58, 5.03], [-3.42, 2.47, 5.04], [3.73, 2.47, 7.2], [1.33, 6.59, 7.22], [-1.01, 2.45, 7.12], [-4.54, 4.56, 9.36], [0.18, 4.54, 9.3], [4.94, 4.55, 9.28], [2.61, 4.58, 11.52], [5.38, 3.29, 11.78], [-3.84, 5.25, 14.4], [-0.75, 4.64, 14.38], [5.38, 3.47, 14.26], [2.3, 4.1, 14.26], [-5.85, 2.91, 14.42], [0.28, 1.74, 14.3], [-2.79, 2.31, 14.42], [-2.46, 4.09, 16.89], [0.62, 3.49, 16.85], [-0.43, 6.44, 16.86], [3.68, 2.92, 16.84], [-4.48, 1.71, 16.87], [1.64, 0.55, 16.88], [-1.41, 1.12, 16.84], [-1.09, 2.9, 19.35], [1.98, 2.34, 19.36], [0.95, 5.27, 19.36], [-2.11, 5.87, 19.37], [4.02, 4.67, 19.39], [-4.14, 3.48, 19.39], [-0.04, -0.04, 19.37], [-2.06, 4.52, 11.36], [2.41, 3.08, 0.9], [2.5, 5.98, 0.76], [0.02, 7.25, 0.8], [0.14, 1.77, 0.78], [-2.3, 3.02, 0.74], [-2.25, 5.93, 0.89], [2.53, 1.74, 2.92], [4.86, 3.15, 2.93], [0.15, 5.89, 2.87], [-4.69, 3.12, 2.93], [-2.19, 1.76, 2.92], [0.08, 3.13, 2.86], [-3.46, 5.2, 5.06], [3.72, 3.84, 5.05], [1.28, 5.2, 5.06], [-5.77, 3.84, 5.05], [-1.07, 1.05, 5.03], [-1.01, 3.88, 5.03], [-3.38, 3.86, 7.18], [-1.1, 5.2, 7.19], [1.38, 3.86, 7.15], [3.7, 5.2, 7.16], [6.15, 3.86, 7.16], [1.32, 1.06, 7.19], [-2.12, 3.11, 9.3], [-2.21, 6.02, 9.36], [2.48, 3.19, 9.37], [2.64, 5.91, 9.3], [0.03, 7.22, 9.35], [0.27, 1.93, 9.22], [-4.27, 3.07, 11.46], [-2.12, 1.83, 11.43], [3.04, 2.04, 11.39], [0.26, 5.74, 11.48], [-4.16, 3.48, 13.78], [-1.14, 2.88, 13.68], [-2.14, 5.76, 13.73], [2.0, 2.29, 13.66], [0.9, 5.31, 13.76], [0.01, -0.04, 13.71], [4.04, 4.72, 13.73], [-2.78, 2.31, 16.28], [0.29, 1.73, 16.22], [-0.76, 4.66, 16.26], [-3.83, 5.26, 16.27], [2.31, 4.09, 16.21], [-5.85, 2.91, 16.28], [5.38, 3.48, 16.2], [-1.41, 1.12, 18.74], [1.66, 0.55, 18.77], [0.62, 3.49, 18.74], [-2.45, 4.09, 18.77], [3.68, 2.91, 18.75], [-4.46, 1.72, 18.76], [-0.43, 6.46, 18.75], [0.63, 0.46, 11.24]], "top_of_the_easiest_route_A": [[0.91, 5.34, 23.76], [-1.34, 1.06, 23.67], [3.35, 1.14, 23.97], [0.28, 1.77, 21.86], [3.36, 1.15, 21.79], [2.33, 4.12, 21.94], [-0.73, 4.65, 21.86], [5.43, 3.49, 21.93], [-2.76, 2.28, 21.94], [-5.85, 2.92, 21.94], [0.93, 2.02, 23.76], [2.78, 3.62, 23.83], [5.71, 2.69, 23.83], [1.05, -0.41, 23.82], [-3.17, 2.8, 23.84], [-1.38, 4.42, 23.72], [-0.02, -0.04, 21.26], [-4.13, 3.52, 21.3], [2.01, 2.32, 21.26], [-1.06, 2.91, 21.24], [-2.12, 5.86, 21.26], [4.02, 4.67, 21.3], [0.96, 5.28, 21.22], [0.07, 4.5, 0.62], [4.75, 4.51, 0.74], [-4.6, 4.47, 0.74], [2.45, 4.53, 2.92], [0.11, 0.36, 2.91], [-2.29, 4.46, 2.91], [1.28, 2.43, 5.04], [-1.11, 6.54, 5.0], [-3.46, 2.44, 5.04], [3.64, 2.46, 7.2], [1.3, 6.56, 7.24], [-1.08, 2.43, 7.12], [-4.69, 4.44, 9.38], [-0.11, 4.49, 9.36], [5.14, 4.49, 9.23], [2.31, 4.32, 11.91], [5.42, 3.2, 11.74], [-3.82, 5.25, 14.37], [-0.74, 4.67, 14.47], [5.4, 3.46, 14.26], [2.34, 4.13, 14.29], [-5.84, 2.93, 14.42], [0.31, 1.73, 14.32], [-2.73, 2.34, 14.38], [-2.45, 4.09, 16.89], [0.64, 3.5, 16.86], [-0.41, 6.46, 16.88], [3.69, 2.92, 16.83], [-4.46, 1.72, 16.86], [1.66, 0.56, 16.89], [-1.39, 1.12, 16.84], [-1.08, 2.9, 19.35], [1.99, 2.34, 19.37], [0.96, 5.27, 19.36], [-2.1, 5.87, 19.37], [4.03, 4.67, 19.39], [-4.14, 3.48, 19.39], [-0.03, -0.03, 19.38], [-2.34, 4.29, 11.35], [2.4, 3.08, 0.9], [2.48, 5.97, 0.76], [0.01, 7.23, 0.8], [0.13, 1.76, 0.77], [-2.32, 3.01, 0.74], [-2.26, 5.92, 0.89], [2.5, 1.73, 2.93], [4.82, 3.14, 2.92], [0.13, 5.87, 2.86], [-4.72, 3.11, 2.92], [-2.22, 1.74, 2.91], [0.05, 3.11, 2.86], [-3.5, 5.18, 5.06], [3.67, 3.83, 5.06], [1.23, 5.17, 5.08], [-5.83, 3.8, 5.05], [-1.11, 1.03, 5.02], [-1.05, 3.85, 5.03], [-3.48, 3.82, 7.2], [-1.18, 5.18, 7.16], [1.25, 3.81, 7.19], [3.72, 5.2, 7.16], [6.11, 3.79, 7.09], [1.32, 1.01, 7.16], [-2.36, 2.99, 9.2], [-2.35, 6.0, 9.35], [0.39, 1.99, 9.13], [0.07, 7.1, 9.44], [-4.56, 2.93, 11.5], [-2.65, 1.56, 11.28], [3.05, 2.14, 11.12], [0.19, 5.67, 11.57], [-4.14, 3.47, 13.76], [-1.04, 2.96, 13.71], [-2.12, 5.74, 13.72], [2.02, 2.32, 13.67], [0.88, 5.33, 13.85], [0.01, -0.04, 13.69], [4.09, 4.74, 13.73], [-2.75, 2.32, 16.26], [0.31, 1.72, 16.23], [-0.74, 4.67, 16.31], [-3.81, 5.27, 16.25], [2.33, 4.1, 16.21], [-5.83, 2.92, 16.29], [5.39, 3.48, 16.2], [-1.4, 1.13, 18.74], [1.67, 0.56, 18.77], [0.63, 3.49, 18.74], [-2.45, 4.09, 18.77], [3.69, 2.91, 18.74], [-4.45, 1.72, 18.76], [-0.42, 6.46, 18.76], [0.05, 3.06, 11.44], [0.35, 0.61, 11.12], [2.51, 4.58, 9.2]]}, "run_times": ["search for forms and paths on the learned potential PET-MAD (118 atoms): 760 s on 16 vCPUs (Intel Xeon).", "r²SCAN relaxations of forms, paths and saddles in the DFT code, 14 runs (118 atoms): 12 to 168 s each on one H100.", "force constants on the learned potential PET-MAD, from which DFT's optimiser starts, 11 runs (118 atoms): 31 to 239 s each on 8 vCPUs (AMD EPYC, Intel Xeon).", "search for forms and paths on the learned potential PET-MAD, 15 runs (95 to 118 atoms): 2 to 394 s each on 8 vCPUs (AMD EPYC, Intel Xeon).", "r²SCAN single point, with a search for lower electronic states, in the DFT code, 19 runs (95 to 119 atoms): 285 to 657 s each on 8 vCPUs (AMD EPYC, AMD EPYC 9755).", "PBEsol stresses of the perfect crystal, for its lattice, in the DFT code (6 atoms): 76 s on 16 vCPUs (AMD EPYC).", "PBEsol single point, with a search for lower electronic states, in the DFT code, 11 runs (95 to 119 atoms): 203 to 417 s each on 8 vCPUs (AMD EPYC, AMD EPYC 9755).", "RPBE stresses of the perfect crystal, for its lattice, in the DFT code (6 atoms): 59 s on 16 vCPUs (AMD EPYC).", "RPBE single point, with a search for lower electronic states, in the DFT code, 11 runs (95 to 119 atoms): 174 to 399 s each on 8 vCPUs (AMD EPYC, AMD EPYC 9755).", "r²SCAN relaxations of forms, paths and saddles in the DFT code, 21 runs (95 atoms): 155 to 408 s each on 8 vCPUs (AMD EPYC 9755)."]}